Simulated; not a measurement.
{"formula": "Tl4Ta2S11", "space_group": "P-1", "property": "relaxed structure and ground state", "method": {"name": "r²SCAN+D3", "program": "dft", "in_general": "The crystal is relaxed with density functional theory in a plane-wave PAW code, using r²SCAN+D3, with spin. That is r²SCAN, a meta-GGA functional, with the D3(BJ) correction for dispersion forces. DFT starts from a learned potential's guess (PET-MAD or PET-OMat) where that lies near the starting structure, and from the starting structure too where the guess goes far. A few collinear magnetic orders are tried wherever a moment survives, and the relaxation keeps the starting symmetry unless such an order lowers it. All this is at 0 K, for perfectly ordered crystals, without zero-point energy, spin–orbit coupling or a Hubbard U. D3 adds an attraction between pairs of atoms, whose strength goes by their elements and their numbers of neighbours. It is used with Becke–Johnson damping and without its three-body term. D4 has one, but its pair terms differ too, since they depend on charges and have other fitted numbers. In the binding between layers, chains or molecules, that difference outweighed the triples in about half of 38 crystals that we compared. For some elements the pairs' strength can change abruptly with the number of neighbours, which put steps of up to 75 meV per atom in the energies of their measured crystals as we scaled the cells. Such steps turned up with Cr, Mn, Fe, Co, Ni, Ge, Mo, Tc, Ru, Pd, In, Sn, W, Re, Tl and Pb, though seldom with some of them.", "caveats": ["Spin–orbit coupling, which is left out, may narrow this gap. In our tests on 202 insulators with thallium, pooled over methods from PBE and r²SCAN to hybrids and G₀W₀, it took 0.15 eV off the gap in the median, and up to 1.0."]}, "notes": ["The dispersion term of r²SCAN+D3 can change abruptly with an atom's number of neighbours. As we scaled measured crystals' cells, this put steps of up to 6 meV per atom in the energies of some with Tl. We didn't check this crystal or its elements' references for such a step. One could make its cell and energy wrong."], "structure": {"cell": {"a": 7.742, "b": 8.89, "c": 13.269, "alpha": 72.9, "beta": 88.83, "gamma": 85.87}, "sites": [["Tl", "2i", 0.0024, 0.2776, 0.3834], ["Tl", "2i", 0.2504, 0.5889, 0.9166], ["Tl", "2i", 0.2822, 0.0286, 0.9308], ["Tl", "2i", 0.4348, 0.2383, 0.5221], ["Ta", "2i", 0.1646, 0.8887, 0.3103], ["Ta", "2i", 0.3817, 0.6316, 0.1977], ["S", "2i", 0.0287, 0.3203, 0.6163], ["S", "2i", 0.0953, 0.9333, 0.7491], ["S", "2i", 0.103, 0.5604, 0.1526], ["S", "2i", 0.1084, 0.8009, 0.1315], ["S", "2i", 0.1327, 0.1376, 0.1693], ["S", "2i", 0.2296, 0.9591, 0.4566], ["S", "2i", 0.2302, 0.5992, 0.39], ["S", "2i", 0.3842, 0.5152, 0.6852], ["S", "2i", 0.4578, 0.3478, 0.2566], ["S", "2i", 0.4656, 0.867, 0.2466], ["S", "2i", 0.4826, 0.2988, 0.9636]], "relaxed_in": "r²SCAN+D3", "starting_structure": "a measured one from the Crystallography Open Database", "before_relaxation": {"space_group": "P-1", "cell": {"a": 7.837, "b": 8.902, "c": 13.176, "alpha": 72.69, "beta": 88.74, "gamma": 85.67}, "sites": [["Tl", "2i", 0.0016, 0.2809, 0.382], ["Tl", "2i", 0.249, 0.5836, 0.9148], ["Tl", "2i", 0.2805, 0.0342, 0.9317], ["Tl", "2i", 0.4362, 0.2377, 0.5264], ["Ta", "2i", 0.1626, 0.8912, 0.3095], ["Ta", "2i", 0.3792, 0.6347, 0.1955], ["S", "2i", 0.027, 0.3195, 0.6167], ["S", "2i", 0.0966, 0.9327, 0.7501], ["S", "2i", 0.104, 0.5601, 0.1519], ["S", "2i", 0.107, 0.8018, 0.13], ["S", "2i", 0.1286, 0.1423, 0.1677], ["S", "2i", 0.2274, 0.9607, 0.4554], ["S", "2i", 0.2299, 0.5995, 0.3903], ["S", "2i", 0.3858, 0.5087, 0.6865], ["S", "2i", 0.4588, 0.3504, 0.2578], ["S", "2i", 0.4595, 0.8722, 0.243], ["S", "2i", 0.4888, 0.2976, 0.967]]}}, "values": {"volume_Å3_per_atom": 25.6, "density_g_per_cm3": 5.84, "formation_energy_eV_per_atom": -0.672, "band_gap_eV": 1.61, "least_direct_gap_eV": 1.67, "magnetic_order": "none"}, "measured": ["Measured at an unlisted temperature: a = 7.837 Å, b = 8.902 Å, c = 13.176 Å, α = 72.69°, β = 88.74° and γ = 85.67° (Teske and Bensch, Zeitschrift für anorganische und allgemeine Chemie 627, 385, 2001; COD 1535383). The relaxed volume is 0.5% smaller. In the measured cell, the relaxed fractional coordinates put every atom within 0.08 Å of its measured place."], "notes_on_the_results": {"notes": ["Relaxed Tl₄Ta₂S₁₁: space group P-1, 34 atoms in the primitive cell, 25.60 Å³ per atom, 5.84 g/cm³", "Neighbours: Tl1 has 9 S at 3.06 to 3.57 Å and 1 Tl at 3.80 Å [2 more S at 3.86 to 3.89 Å]. Tl2 has 7 S at 2.95 to 3.45 Å [1 more S at 3.67 Å]. Tl3 has 6 S at 3.00 to 3.29 Å [1 more S at 3.71 Å]. Tl4 has 9 S at 3.00 to 3.72 Å, 1 Ta at 3.76 Å and 1 Tl at 3.80 Å [1 more S at 4.39 Å]. Ta1 and Ta2 have 7 S at 2.28 to 2.76 Å [distorted TaS₇ pentagonal bipyramid]. S1, S2, S3 and S8 have 1 S at 2.07 to 2.09 Å, 1 Ta at 2.43 to 2.46 Å (S–S–Ta 64 to 68°) and 3 Tl at 3.06 to 3.57 Å. S4 has 1 S at 2.08 Å, 2 Ta at 2.52 and 2.76 Å and 2 Tl at 3.17 and 3.29 Å. S5 has 1 S at 2.09 Å, 1 Ta at 2.44 Å (S–S–Ta 65°) and 1 Tl at 3.52 Å. S6 and S11 have 1 Ta at 2.28 to 2.30 Å and 4 Tl at 2.95 to 3.37 Å. S7 has 1 S at 2.07 Å, 2 Ta at 2.50 and 2.73 Å and 3 Tl (1 at 3.44, 1 at 3.46 and 1 at 3.49 Å). S9 has 1 S at 2.09 Å, 1 Ta at 2.44 Å (S–S–Ta 65°) and 2 Tl at 3.15 and 3.37 Å. S10 has 2 Ta at 2.48 and 2.50 Å (87° apart) and 2 Tl at 3.00 and 3.03 Å. The shortest Ta–Ta distance is 3.41 Å.", "Formation energy: −0.672 eV per atom, from hcp Tl (space group P6_3/mmc), bcc Ta (space group Im-3m) and orthorhombic S₈ (space group Fddd).", "Magnetism: no moments survive from a start with parallel spins.", "Band gap (r²SCAN+D3): 1.61 eV, indirect, from a point near k = (−0.16, 0.22, 0.04) to a point near k = (−0.22, 0.44, 0.5). At their nearest, the two edges' k-points lie 0.25 Å⁻¹ apart. The least direct gap is 1.67 eV, at a point near k = (0.14, −0.17, 0.03). Spin–orbit coupling, which is left out, may narrow this gap. In our tests on 202 insulators with thallium, pooled over methods from PBE and r²SCAN to hybrids and G₀W₀, it took 0.15 eV off the gap in the median, and up to 1.0. Here k is in the reciprocal axes of the conventional cell."]}, "run_times": {"this_calculation": ["The learned potential PET-MAD, first guess at the structure, which DFT may not use (34 atoms): 15 s on 4 vCPUs (Intel Xeon).", "r²SCAN+D3 single point (34 atoms, 18 k-points, spin-polarised): 22 s on 16 vCPUs (Intel Xeon).", "r²SCAN+D3 relaxation, 2 runs (34 atoms): 34 s (60 k-points, 3 steps) and 54 s (18 k-points, 12 steps) on 16 vCPUs (AMD EPYC).", "r²SCAN+D3 single point with band energies, 4 runs (34 atoms, 18 k-points): from 29 s (bands at 15 k-points) to 39 s (bands at 83 k-points) on 16 vCPUs, summing to 2.4 min.", "s-dftd3, D3 dispersion energies at several volumes (34 atoms): 1 s on 4 vCPUs (Intel Xeon).", "Together these used 69 vCPU-minutes."]}}